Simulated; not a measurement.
{"material": "amorphous SiO₂/largely crystalline HfO₂ with an oxide layer of 75% Ca and 25% Sr", "family": "dipole layers between amorphous silica and largely crystalline hafnia", "design": {"dopant": "Sr", "codopant": "Ca", "share": 75}, "added_cations_1e14_per_cm2": {"Ca": 5.44, "Sr": 1.81}, "method": "Learned potentials made this structure. NEP89 quenched the two films, and PET-MAD relaxed them, and then, with every mass set to 25 u, melted the middle of the stack at 5000 K, held it at 3200 K for 4.5 ps, cooled it to 1400 K in 9 ps and then to 100 K, and relaxed it. r²SCAN at 500 eV (PAW, Γ point, dipole correction) then relaxed it for up to 12 steps, towards 0.12 eV/Å. Atoms tagged 0 stayed where the potentials put them, and those tagged 2 moved as one body. The undoped stacks' and crystalline oxides' values were calculated beforehand in the DFT code, with the same PAW files. A threshold shift is the vacuum step of a blank, which is the same stack with a layer of HfO₂, less this stack's.", "check_against_measurements": "This method missed its check: for six elements, differences between mean shifts were 0.32 V off, where 0.25 was allowed and predicting no change gives 0.44. That supports a large change's direction, and not its size. The other quantities are unchecked. No measured shift was compared for Ca. Measured with Sr alone, in other stacks: the most negative of five caps of unknown dose (Kirsch et al., Applied Physics Letters, 2008), whose shifts were 0.25 to 0.6 V in size (Sivasubramani et al., VLSI Symposium 2007).", "limits": "There is no silicon channel, gate metal or fixed charge, and the layer was put at the interface by hand. The potentials have no explicit long-range electrostatics. PET-MAD's energies favour large dipoles more than r²SCAN's do, so it probably exaggerates differences between layers. The slab's free faces can set its gap. The melt's height is fixed by an assumed volume for each oxide, which the added thickness mostly repeats.", "note": "This is one small glass. Its step scatters from glass to glass by 0.6 to 1.2 V, depending on the layer, so only the mean of many is a prediction. A state's shares are as the DFT code divides it among the atoms, and another division would give other shares.", "zero_of_the_shifts": "The blank only adds HfO₂ to HfO₂, which should shift nothing, yet its vacuum step lies 0.26 ± 0.05 V from that of the stack with no layer, for an unknown cause. So the zero of these shifts is unsure by about that much, and those from the blank were mostly more negative than the measured ones.", "threshold_shift_of_all_cells_V": {"mean": -0.994, "standard_error": 0.088, "cells": 128, "mean_from_the_stack_with_no_layer": -0.729}, "r2SCAN": {"vacuum_step_hafnia_less_silica_eV": -1.683, "slab_gap_eV": 3.914, "highest_filled_state_shares": {"Si": 0.04, "O": 0.95, "Hf": 0.0, "Ca": 0.0, "Sr": 0.01}, "lowest_empty_state_shares": {"Si": 0.0, "O": 0.4, "Hf": 0.6, "Ca": 0.0, "Sr": 0.0}, "threshold_shift_V": 0.21, "largest_force_left_eV_per_angstrom": 0.107, "dopants": {"Ca": {"effective_coordination_number": 4.67, "oxygen_bond_angstrom": 2.342, "share_of_its_oxygens_on_Si": 0.71, "share_of_its_oxygens_on_Hf": 0.38}, "Sr": {"effective_coordination_number": 4.93, "oxygen_bond_angstrom": 2.534, "share_of_its_oxygens_on_Si": 0.64, "share_of_its_oxygens_on_Hf": 0.36}}, "Si_O_Si_bridges": 41, "oxygens_on_one_Si": 14, "O_O_bonds": 0}, "structure_from_the_learned_potentials": {"cell_angstrom": [10.5, 10.5, 29.0], "elements": "Si Si O O O O O Si O O Si O O O Si O O O Si O O Si Si O O O O Si O O O O Si O Si O Si O Si O O O O O Si O Si Si Si O O Si Si O O O O O O Si O O O O O Si O Si Si O Si O O O O Hf O Hf Hf Hf O O O O O O Hf Hf Hf O O O Hf Hf Hf O O O O O Hf O O O O Hf Hf O O Hf O Hf O O O Hf Hf O O O Hf Hf O O Hf O Hf Hf O Hf O Hf O O O O O O O O O O O O Ca Ca O O O Ca O O O O O Sr Ca Ca Ca Sr", "tags": "0001110101000000110010010001101100011110110111111000000001011011000101102221221221121121121221121121222211112222121212121211112221221111111122221111111111111111", "positions_angstrom": [[7.484, 8.54, 6.375], [7.099, 0.85, 6.364], [1.597, 6.34, 6.033], [6.394, 3.456, 14.658], [7.221, 9.433, 15.458], [8.251, 10.454, 11.734], [4.735, 9.194, 9.042], [1.209, 9.404, 13.071], [6.748, 2.186, 5.497], [0.322, 10.17, 11.89], [2.865, 2.581, 6.5], [6.34, 3.605, 7.608], [8.898, 7.745, 6.422], [1.711, 3.65, 6.063], [1.023, 4.974, 6.674], [5.766, 0.5, 7.263], [4.101, 4.784, 14.393], [8.747, 2.109, 13.98], [5.43, 6.338, 6.138], [4.28, 2.982, 5.86], [4.03, 2.418, 13.489], [6.027, 9.98, 8.514], [9.657, 0.68, 8.194], [10.088, 2.326, 11.657], [5.428, 6.012, 7.754], [2.886, 7.628, 7.99], [1.308, 4.886, 8.276], [3.517, 6.208, 15.002], [0.837, 6.337, 10.788], [9.919, 5.189, 6.482], [6.652, 0.238, 9.764], [0.835, 1.541, 14.008], [6.574, 5.019, 8.39], [10.076, 2.051, 8.988], [5.82, 3.424, 6.067], [1.786, 2.774, 10.348], [6.772, 0.619, 11.33], [6.857, 2.264, 11.282], [10.383, 7.098, 11.92], [6.456, 7.503, 5.709], [4.467, 2.636, 10.337], [10.044, 4.406, 9.969], [7.07, 8.876, 7.923], [1.151, 7.803, 12.707], [5.798, 3.451, 10.916], [6.44, 4.604, 9.942], [10.173, 2.474, 13.31], [5.077, 3.613, 13.777], [9.541, 9.755, 10.961], [3.097, 2.569, 8.099], [2.08, 8.963, 5.903], [1.762, 10.338, 6.734], [2.645, 7.499, 6.385], [8.332, 1.097, 7.383], [2.472, 10.2, 8.178], [7.482, 9.965, 5.563], [10.321, 6.966, 8.433], [2.696, 8.75, 10.415], [4.007, 6.961, 5.696], [0.394, 5.683, 9.373], [2.682, 9.963, 13.248], [2.395, 1.121, 5.979], [9.544, 10.097, 9.394], [3.37, 4.899, 9.913], [0.201, 0.15, 7.063], [9.241, 6.435, 7.312], [7.943, 5.784, 8.003], [0.136, 2.892, 10.247], [3.154, 8.936, 8.911], [9.447, 8.152, 11.097], [3.138, 3.383, 9.561], [5.884, 4.93, 5.411], [5.602, 4.204, 21.573], [5.604, 7.705, 21.566], [8.13, 0.711, 21.767], [0.042, 7.784, 19.239], [8.127, 7.709, 21.764], [4.346, 0.704, 23.15], [5.758, 0.831, 19.34], [9.595, 4.207, 23.162], [2.876, 7.702, 21.757], [4.076, 7.38, 14.052], [4.503, 5.711, 19.363], [0.355, 0.718, 21.568], [1.63, 2.408, 19.932], [1.519, 6.039, 19.947], [4.347, 4.203, 23.155], [1.038, 0.485, 15.782], [2.625, 9.447, 18.149], [5.636, 2.457, 23.53], [6.971, 5.999, 19.947], [0.351, 4.205, 21.579], [9.596, 7.708, 23.151], [8.167, 6.089, 17.594], [0.383, 4.202, 19.464], [3.196, 2.45, 23.585], [1.422, 9.404, 19.885], [1.252, 0.627, 17.966], [0.387, 9.459, 23.513], [6.935, 0.596, 17.786], [1.764, 9.455, 22.046], [0.353, 7.704, 21.568], [2.88, 0.708, 21.759], [3.197, 9.453, 23.571], [9.432, 7.826, 17.38], [10.467, 0.774, 19.497], [5.908, 4.21, 19.393], [3.922, 6.267, 16.576], [8.446, 5.963, 23.583], [9.599, 0.709, 23.153], [5.606, 0.715, 21.571], [1.76, 2.455, 22.059], [2.616, 9.76, 16.179], [5.635, 9.456, 23.517], [6.808, 2.444, 19.993], [7.012, 5.957, 22.055], [2.749, 2.294, 18.16], [8.127, 4.208, 21.776], [7.071, 4.399, 17.819], [3.197, 5.958, 23.581], [5.735, 7.584, 19.444], [7.014, 9.459, 22.054], [4.622, 2.862, 18.583], [0.041, 3.982, 13.666], [8.09, 9.488, 17.194], [9.741, 2.586, 18.973], [4.344, 7.702, 23.145], [1.759, 5.952, 22.058], [8.448, 9.458, 23.582], [2.911, 6.147, 18.27], [0.386, 5.96, 23.529], [7.012, 2.459, 22.061], [3.953, 8.086, 18.711], [0.316, 9.422, 14.457], [6.429, 9.467, 19.923], [3.854, 0.474, 18.699], [9.657, 5.782, 18.983], [6.877, 7.702, 17.787], [9.395, 9.618, 19.207], [1.925, 5.919, 14.965], [8.448, 2.457, 23.589], [5.635, 5.956, 23.522], [0.388, 2.454, 23.532], [2.876, 4.204, 21.773], [4.607, 9.471, 14.443], [3.519, 0.951, 11.829], [5.543, 4.279, 12.294], [5.634, 0.062, 12.302], [1.502, 7.661, 17.871], [8.287, 4.636, 13.788], [8.782, 5.487, 15.862], [9.547, 0.296, 16.382], [2.257, 2.142, 16.252], [9.461, 6.42, 13.006], [1.938, 4.267, 18.096], [3.315, 6.751, 11.534], [8.649, 10.362, 14.098], [10.494, 6.918, 15.122], [2.11, 3.578, 14.522], [7.831, 2.54, 16.418]]}, "structure_after_r2SCAN": {"cell_angstrom": [10.5, 10.5, 29.0], "elements": "Si Si O O O O O Si O O Si O O O Si O O O Si O O Si Si O O O O Si O O O O Si O Si O Si O Si O O O O O Si O Si Si Si O O Si Si O O O O O O Si O O O O O Si O Si Si O Si O O O O Hf O Hf Hf Hf O O O O O O Hf Hf Hf O O O Hf Hf Hf O O O O O Hf O O O O Hf Hf O O Hf O Hf O O O Hf Hf O O O Hf Hf O O Hf O Hf Hf O Hf O Hf O O O O O O O O O O O O Ca Ca O O O Ca O O O O O Sr Ca Ca Ca Sr", "tags": "0001110101000000110010010001101100011110110111111000000001011011000101102221221221121121121221121121222211112222121212121211112221221111111122221111111111111111", "positions_angstrom": [[7.484, 8.54, 6.375], [7.099, 0.85, 6.364], [1.597, 6.34, 6.033], [6.314, 3.554, 14.629], [7.116, 9.584, 15.311], [8.22, 10.468, 11.703], [4.735, 9.194, 9.042], [1.185, 9.468, 12.985], [6.748, 2.186, 5.497], [0.305, 10.215, 11.795], [2.865, 2.581, 6.5], [6.34, 3.605, 7.608], [8.898, 7.745, 6.422], [1.711, 3.65, 6.063], [1.023, 4.974, 6.674], [5.766, 0.5, 7.263], [4.039, 4.903, 14.273], [8.669, 2.252, 13.901], [5.43, 6.338, 6.138], [4.28, 2.982, 5.86], [3.966, 2.526, 13.411], [6.027, 9.98, 8.514], [9.657, 0.68, 8.194], [10.025, 2.357, 11.592], [5.428, 6.012, 7.754], [2.886, 7.628, 7.99], [1.308, 4.886, 8.276], [3.464, 6.328, 14.882], [0.816, 6.327, 10.795], [9.919, 5.189, 6.482], [6.637, 0.262, 9.75], [0.746, 1.661, 13.9], [6.574, 5.019, 8.39], [10.076, 2.051, 8.988], [5.82, 3.424, 6.067], [1.775, 2.821, 10.338], [6.749, 0.655, 11.305], [6.849, 2.295, 11.267], [10.366, 7.135, 11.896], [6.456, 7.503, 5.709], [4.462, 2.666, 10.315], [10.017, 4.424, 9.928], [7.07, 8.876, 7.923], [1.132, 7.866, 12.655], [5.79, 3.476, 10.896], [6.457, 4.618, 9.938], [10.087, 2.595, 13.217], [5.021, 3.705, 13.722], [9.505, 9.768, 10.922], [3.097, 2.569, 8.099], [2.08, 8.963, 5.903], [1.762, 10.338, 6.734], [2.645, 7.499, 6.385], [8.332, 1.097, 7.383], [2.472, 10.2, 8.178], [7.482, 9.965, 5.563], [10.321, 6.966, 8.433], [2.682, 8.755, 10.408], [4.007, 6.961, 5.696], [0.39, 5.692, 9.364], [2.637, 10.064, 13.18], [2.395, 1.121, 5.979], [9.491, 10.086, 9.358], [3.388, 4.921, 9.878], [0.201, 0.15, 7.063], [9.241, 6.435, 7.312], [7.943, 5.784, 8.003], [0.122, 2.924, 10.215], [3.154, 8.936, 8.911], [9.434, 8.168, 11.049], [3.133, 3.407, 9.538], [5.884, 4.93, 5.411], [5.458, 4.381, 21.363], [5.461, 7.882, 21.356], [7.986, 0.888, 21.557], [-0.074, 7.94, 19.05], [7.983, 7.886, 21.554], [4.202, 0.882, 22.94], [5.642, 1.011, 19.146], [9.452, 4.384, 22.952], [2.732, 7.878, 21.547], [4.026, 7.486, 13.925], [4.375, 5.882, 19.2], [0.211, 0.894, 21.359], [1.491, 2.576, 19.732], [1.389, 6.212, 19.745], [4.203, 4.38, 22.946], [0.977, 0.609, 15.641], [2.527, 9.609, 17.991], [5.492, 2.634, 23.32], [6.853, 6.176, 19.733], [0.208, 4.382, 21.369], [9.452, 7.885, 22.941], [8.037, 6.244, 17.442], [0.27, 4.364, 19.25], [3.052, 2.628, 23.375], [1.288, 9.582, 19.692], [1.158, 0.786, 17.782], [0.244, 9.636, 23.303], [6.829, 0.766, 17.61], [1.62, 9.632, 21.836], [0.21, 7.88, 21.358], [2.736, 0.885, 21.55], [3.053, 9.63, 23.361], [9.309, 7.979, 17.227], [10.348, 0.934, 19.287], [5.77, 4.379, 19.187], [3.885, 6.409, 16.447], [8.302, 6.14, 23.374], [9.455, 0.886, 22.944], [5.463, 0.892, 21.361], [1.616, 2.632, 21.849], [2.568, 9.911, 16.036], [5.492, 9.633, 23.308], [6.691, 2.624, 19.788], [6.868, 6.134, 21.845], [2.644, 2.453, 17.978], [7.984, 4.385, 21.566], [6.928, 4.569, 17.624], [3.054, 6.135, 23.372], [5.61, 7.755, 19.247], [6.871, 9.636, 21.844], [4.51, 3.022, 18.383], [-0.031, 4.109, 13.519], [7.96, 9.634, 17.051], [9.629, 2.753, 18.716], [4.201, 7.879, 22.935], [1.616, 6.129, 21.848], [8.305, 9.635, 23.372], [2.798, 6.316, 18.092], [0.242, 6.136, 23.32], [6.868, 2.636, 21.851], [3.822, 8.237, 18.551], [0.273, 9.52, 14.358], [6.318, 9.64, 19.716], [3.74, 0.642, 18.534], [9.539, 5.932, 18.805], [6.744, 7.87, 17.591], [9.276, 9.781, 19.037], [1.874, 6.028, 14.866], [8.304, 2.634, 23.379], [5.492, 6.133, 23.312], [0.244, 2.632, 23.322], [2.732, 4.381, 21.563], [4.616, 9.574, 14.316], [3.463, 1.037, 11.776], [5.538, 4.334, 12.25], [5.597, 0.134, 12.277], [1.383, 7.826, 17.672], [8.202, 4.757, 13.708], [8.742, 5.592, 15.768], [9.462, 0.41, 16.25], [2.187, 2.286, 16.084], [9.423, 6.534, 13.011], [1.825, 4.431, 17.904], [3.304, 6.756, 11.499], [8.614, 10.494, 14.024], [10.447, 7.062, 15.08], [2.035, 3.716, 14.368], [7.82, 2.691, 16.344]]}, "run_times": ["melt and quench of 2 cells with the learned potential PET-MAD, 64 runs (160 atoms): 1,913 to 5,039 s each on 4 vCPUs (AMD EPYC, Intel Xeon).", "r²SCAN relaxation, 128 runs (160 atoms): 140 to 830 s each on 16 vCPUs (AMD EPYC, Intel Xeon).", "HSE06 single point, 4 runs (160 atoms): 437 to 638 s each on 16 vCPUs (AMD EPYC)."]}